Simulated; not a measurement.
{"formula": "Ca5Cu2In", "space_group": "I4/mcm", "property": "optical response and colour of a metal", "method": {"name": "r²SCAN", "program": "dft", "known_error": "In our tests on 21 metals, its reflectance near 633 nm missed the measured one by 4 percentage points in the median, but by 19 to 28 in copper, TiN and AuAl₂, and in an earlier test by 38 in VN."}, "notes": ["The spectrum is that of independent particles, without local fields or spin–orbit coupling. The free electrons' damping isn't calculated, but taken as 0.1 eV. The transitions between bands are smeared by 0.1 eV, and their lifetimes, which would smooth peaks and dips, are left out.", "A reflectance is a flat surface's at normal incidence, and the colour is that of its mirror reflection in daylight. They and ε are means over polarisations. The film is free-standing and has that mean ε, and the sunlight is AM1.5G. The sphere is far smaller than the wavelength, and a value for a range is a mean over photon energy.", "r²SCAN puts the filled d bands of Cu too high, so any transitions from them begin too low, in a true metal by some tenths of an eV.", "The lowest plasmon is taken as the first energy at which ε₁ rises through zero with an ε₂ under 2, or under 5 if that zero is sharp. The strongest peak of energy loss can lie far higher. Over 8 eV ε₁ often grazes zero, so the plasmon can be many eV wide, and another zero could have counted. Its energy hasn't been tested against measurement."], "structure": {"cell": {"a": 7.898, "c": 14.733}, "sites": [["Ca", "4c", 0, 0, 0], ["Ca", "16l", 0.1729, 0.6729, 0.1397], ["Cu", "8h", 0.3913, 0.8913, 0], ["In", "4a", 0, 0, 0.25]], "relaxed_in": "r²SCAN", "starting_structure": "a calculated one from the Alexandria database"}, "values": {"unscreened_plasma_energy_of_free_electrons_eV": 2.4, "polarisation_of_plasmon_and_onset": "none, as they are those of the mean ε", "lowest_plasmon_eV": 10.33, "interband_onset_eV": null, "reflectance_percent": {"450 nm": 62, "550 nm": 65, "633 nm": 66, "650 nm": 66}, "permittivity_at_633_nm": {"ε1": -9.6, "ε2": 11}, "interband_ε2": {"0.5 eV": 73, "0.75 eV": 41, "1 eV": 35, "1.25 eV": 27, "1.5 eV": 18, "2 eV": 9.9, "3 eV": 3.4, "5 eV": 3.9}, "plasmonic_quality_−ε1/ε2_at_633_nm": 0.9, "colour_CIELAB": {"L*": 84, "a*": -1, "b*": 3, "C*": 4}, "sunlight_absorbed_by_an_opaque_piece_percent": 34, "daylight_through_a_10_nm_film_percent": 42, "width_of_hyperbolic_range_eV": 0.0, "absorption_of_a_small_sphere_in_water_um2_per_um3": {"400 to 700 nm": 43, "700 to 1350 nm": 5.6}, "mean_interband_ε2_from_800_to_2500_nm": 35}, "ground_state": {"method": "r²SCAN", "program": "dft", "energy_above_hull_meV_per_atom": 6, "magnetic_order": "none"}, "notes_on_the_results": {"notes": ["The mean ε₁ first rises through zero at 4.58 eV, but with an ε₂ of 3.0 that is too damped to count as a plasmon. With such a loss a zero counts only if its width is under a fifth of its energy, and this one's width is more than that energy. The lowest zero that is sharp, or has little loss, is the plasmon at 10.33 eV.", "Up to 8 eV, the mean ε₂ of the transitions between bands has a local peak of 3.9 at 5.2 eV. It is already over 1 at 0.3 eV, the lowest energy that is looked at, so no onset is given. A clear window, in which it stays under 1 just above the plasmon, is looked for only where the plasmon lies under 5 eV.", "At 633 nm, depending on the polarisation, it reflects 68% across c and 64% along c, a contrast of 4 points.", "Between 0.5 and 5 eV, a small sphere of it in water absorbs with its most prominent peak at 3.02 eV, where its cross-section for each volume is 94 μm² per μm³ and ε is −3.3 + 3.3i for the polarisation that absorbs most. The sphere's plasmon needs ε₁ near −3.5 and a small ε₂.", "From 4.34 eV to 4.71 eV, ε₁ is negative for one polarisation and positive for another, and that is the widest of several such stretches. But to count as hyperbolic it has to be larger in size than ε₂ in both, and no such range is 0.05 eV wide. Within that stretch it comes nearest at 4.52 eV, where ε is 0.34 + 3.0i across c and −0.88 + 3.1i along c."]}, "run_times": {"this_property": ["r²SCAN single point with independent-particle optics (16 atoms, 147 k-points, 278 bands, k·p interpolation between the k-points): 4.3 min on 4 vCPUs (Intel Xeon)."]}}